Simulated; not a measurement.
{"material": "amorphous SiO₂/largely crystalline HfO₂ with an oxide layer of 75% Sr and 25% Li", "family": "dipole layers between amorphous silica and largely crystalline hafnia", "design": {"dopant": "Sr", "codopant": "Li", "share": 25}, "added_cations_1e14_per_cm2": {"Li": 1.81, "Sr": 5.44}, "method": "Learned potentials made this structure. NEP89 quenched the two films, and PET-MAD relaxed them, and then, with every mass set to 25 u, melted the middle of the stack at 5000 K, held it at 3200 K for 4.5 ps, cooled it to 1400 K in 9 ps and then to 100 K, and relaxed it. r²SCAN at 500 eV (PAW, Γ point, dipole correction) then relaxed it for up to 12 steps, towards 0.12 eV/Å. Atoms tagged 0 stayed where the potentials put them, and those tagged 2 moved as one body. The undoped stacks' and crystalline oxides' values were calculated beforehand in the DFT code, with the same PAW files. A threshold shift is the vacuum step of a blank, which is the same stack with a layer of HfO₂, less this stack's.", "check_against_measurements": "This method missed its check: for six elements, differences between mean shifts were 0.32 V off, where 0.25 was allowed and predicting no change gives 0.44. That supports a large change's direction, and not its size. The other quantities are unchecked. No measured shift was compared for Li. Measured with Sr alone, in other stacks: the most negative of five caps of unknown dose (Kirsch et al., Applied Physics Letters, 2008), whose shifts were 0.25 to 0.6 V in size (Sivasubramani et al., VLSI Symposium 2007).", "limits": "There is no silicon channel, gate metal or fixed charge, and the layer was put at the interface by hand. The potentials have no explicit long-range electrostatics. PET-MAD's energies favour large dipoles more than r²SCAN's do, so it probably exaggerates differences between layers. The slab's free faces can set its gap. The melt's height is fixed by an assumed volume for each oxide, which the added thickness mostly repeats.", "note": "This is one small glass. Its step scatters from glass to glass by 0.6 to 1.2 V, depending on the layer, so only the mean of many is a prediction. A state's shares are as the DFT code divides it among the atoms, and another division would give other shares.", "zero_of_the_shifts": "The blank only adds HfO₂ to HfO₂, which should shift nothing, yet its vacuum step lies 0.26 ± 0.05 V from that of the stack with no layer, for an unknown cause. So the zero of these shifts is unsure by about that much, and those from the blank were mostly more negative than the measured ones.", "threshold_shift_of_all_cells_V": {"mean": -1.219, "standard_error": 0.075, "cells": 128, "mean_from_the_stack_with_no_layer": -0.954}, "r2SCAN": {"vacuum_step_hafnia_less_silica_eV": -0.843, "slab_gap_eV": 3.915, "highest_filled_state_shares": {"O": 0.94, "Si": 0.0, "Hf": 0.04, "Sr": 0.02, "Li": 0.0}, "lowest_empty_state_shares": {"O": 0.4, "Si": 0.0, "Hf": 0.6, "Sr": 0.0, "Li": 0.0}, "threshold_shift_V": -1.543, "largest_force_left_eV_per_angstrom": 0.051, "dopants": {"Li": {"effective_coordination_number": 2.47, "oxygen_bond_angstrom": 1.879, "share_of_its_oxygens_on_Si": 1.0, "share_of_its_oxygens_on_Hf": 0.0}, "Sr": {"effective_coordination_number": 5.32, "oxygen_bond_angstrom": 2.532, "share_of_its_oxygens_on_Si": 0.62, "share_of_its_oxygens_on_Hf": 0.5}}, "Si_O_Si_bridges": 40, "oxygens_on_one_Si": 16, "O_O_bonds": 0}, "structure_from_the_learned_potentials": {"cell_angstrom": [10.5, 10.5, 29.0], "elements": "O Si Si Si O O O Si O O O Si Si O Si O Si Si Si O Si O O Si O O O Si Si O O O O O Si O O Si O O Si O O O O Si O O Si O O O O Si O Si O O O Si Si O O Si O O O O O O O O Hf O O Hf O O O O Hf O O Hf Hf O Hf O O O Hf O Hf O O O O O Hf O Hf O O O Hf O O Hf O O Hf Hf O O Hf O O O O Hf Hf O O O O Hf O Hf O O Hf O O O Hf O O O Hf O Hf O O Hf Sr O O O O Sr O O O Sr Sr Sr Li Sr Li", "tags": "111000111110010001101110010110011100010110000011001010110000011100100001212122111212211222111112212121112212111121222211221111222212112222221121111111111111111", "positions_angstrom": [[3.542, 3.345, 12.631], [4.175, 4.396, 11.61], [6.443, 7.298, 9.339], [1.159, 3.825, 6.124], [6.919, 7.622, 6.14], [6.469, 1.469, 6.361], [10.347, 4.248, 10.113], [9.353, 3.575, 11.255], [5.017, 0.063, 11.193], [7.686, 0.243, 11.164], [1.35, 10.271, 10.894], [8.874, 3.632, 6.45], [10.361, 4.846, 8.625], [1.67, 0.334, 15.169], [3.841, 4.795, 5.928], [1.033, 4.197, 7.711], [7.846, 0.888, 7.039], [8.268, 1.207, 10.046], [4.35, 9.464, 10.197], [4.77, 3.497, 5.529], [7.056, 5.465, 11.959], [9.855, 0.92, 10.113], [2.237, 9.287, 13.217], [8.081, 8.376, 7.024], [1.217, 0.791, 8.361], [8.542, 4.814, 11.936], [1.856, 8.238, 7.542], [1.794, 8.908, 11.697], [0.5, 10.476, 9.528], [8.982, 2.022, 6.743], [10.392, 9.069, 8.994], [5.833, 4.396, 11.967], [5.482, 8.362, 10.018], [5.423, 3.787, 17.579], [2.26, 1.358, 7.258], [3.602, 4.779, 7.527], [3.718, 9.927, 8.751], [2.994, 0.646, 16.119], [2.317, 4.683, 5.336], [8.173, 2.771, 10.402], [1.048, 9.568, 14.36], [7.567, 8.204, 8.583], [1.594, 2.268, 6.11], [10.159, 4.002, 5.498], [4.715, 6.122, 5.606], [6.066, 3.047, 6.412], [3.618, 5.885, 11.784], [3.689, 5.053, 19.335], [0.318, 7.854, 8.017], [0.245, 6.421, 8.791], [0.778, 7.702, 11.639], [8.157, 9.908, 6.483], [6.499, 0.863, 13.398], [4.162, 3.597, 8.47], [10.344, 3.493, 18.982], [6.806, 3.494, 16.728], [7.372, 3.883, 5.888], [3.384, 2.216, 8.07], [7.768, 0.681, 8.624], [3.17, 9.232, 7.375], [5.41, 7.195, 6.616], [4.049, 3.923, 10.024], [6.984, 6.345, 10.537], [6.419, 10.395, 12.149], [5.585, 6.609, 8.131], [2.811, 0.039, 6.482], [6.665, 8.89, 12.6], [9.612, 7.793, 6.896], [8.996, 4.578, 7.772], [4.389, 8.449, 6.684], [5.712, 3.369, 7.984], [3.234, 8.587, 10.999], [4.095, 0.063, 23.236], [6.705, 4.581, 15.513], [5.568, 0.064, 21.851], [3.06, 0.272, 19.521], [2.803, 8.821, 23.608], [8.088, 7.062, 21.656], [8.028, 3.836, 17.758], [6.928, 8.777, 20.001], [0.092, 4.282, 16.788], [8.091, 3.563, 21.658], [10.09, 9.851, 17.219], [4.095, 3.564, 23.238], [6.68, 5.316, 22.142], [1.999, 8.932, 19.882], [7.3, 6.552, 15.603], [5.563, 7.065, 21.848], [10.496, 1.813, 23.659], [10.496, 8.815, 23.661], [6.905, 0.086, 19.126], [4.041, 9.91, 16.112], [8.497, 3.148, 19.53], [6.608, 2.068, 19.946], [1.345, 5.412, 20.112], [2.842, 0.064, 21.65], [5.243, 8.812, 23.664], [10.211, 10.085, 13.586], [9.347, 3.563, 23.239], [3.951, 7.495, 18.125], [1.429, 5.318, 22.137], [1.346, 1.579, 19.919], [6.767, 7.01, 17.575], [3.498, 2.046, 15.56], [1.433, 1.816, 22.135], [0.311, 7.067, 21.846], [8.528, 8.111, 15.338], [6.683, 1.814, 22.144], [4.874, 10.23, 18.929], [10.239, 2.28, 16.453], [5.213, 8.628, 17.109], [7.652, 7.004, 19.358], [5.567, 3.565, 21.851], [9.353, 7.444, 18.712], [1.432, 8.816, 22.134], [0.316, 0.065, 21.845], [10.494, 5.315, 23.661], [5.241, 5.315, 23.664], [1.209, 4.622, 15.285], [1.975, 3.583, 19.504], [9.345, 7.064, 23.238], [8.093, 0.058, 21.658], [6.884, 5.081, 19.985], [7.046, 6.348, 13.32], [2.256, 0.63, 17.643], [0.123, 1.063, 17.948], [2.84, 3.566, 21.654], [9.35, 0.062, 23.237], [8.054, 5.316, 23.612], [8.056, 1.816, 23.613], [10.161, 7.748, 16.811], [2.8, 5.32, 23.608], [1.299, 6.73, 17.647], [3.779, 2.28, 19.548], [6.681, 8.814, 22.141], [2.836, 7.073, 21.652], [0.315, 3.566, 21.846], [2.804, 1.817, 23.607], [4.092, 7.066, 23.237], [5.244, 1.814, 23.664], [2.408, 7.016, 19.3], [5.419, 7.449, 15.465], [8.054, 8.813, 23.614], [5.136, 3.743, 19.51], [4.686, 7.696, 13.119], [1.941, 3.789, 17.605], [9.282, 5.872, 16.366], [6.903, 9.822, 17.351], [6.867, 2.037, 16.135], [8.997, 7.989, 12.831], [0.853, 8.233, 15.207], [10.161, 2.704, 12.301], [8.792, 1.21, 18.956], [1.573, 2.735, 13.946], [5.384, 2.701, 14.148], [3.404, 5.311, 16.593], [10.139, 0.842, 12.152], [8.179, 0.197, 15.371], [1.901, 6.254, 11.164]]}, "structure_after_r2SCAN": {"cell_angstrom": [10.5, 10.5, 29.0], "elements": "O Si Si Si O O O Si O O O Si Si O Si O Si Si Si O Si O O Si O O O Si Si O O O O O Si O O Si O O Si O O O O Si O O Si O O O O Si O Si O O O Si Si O O Si O O O O O O O O Hf O O Hf O O O O Hf O O Hf Hf O Hf O O O Hf O Hf O O O O O Hf O Hf O O O Hf O O Hf O O Hf Hf O O Hf O O O O Hf Hf O O O O Hf O Hf O O Hf O O O Hf O O O Hf O Hf O O Hf Sr O O O O Sr O O O Sr Sr Sr Li Sr Li", "tags": "111000111110010001101110010110011100010110000011001010110000011100100001212122111212211222111112212121112212111121222211221111222212112222221121111111111111111", "positions_angstrom": [[3.322, 3.409, 12.551], [4.023, 4.45, 11.569], [6.412, 7.328, 9.334], [1.159, 3.825, 6.124], [6.919, 7.622, 6.14], [6.469, 1.469, 6.361], [10.282, 4.299, 10.134], [9.222, 3.623, 11.219], [4.996, 0.138, 11.126], [7.664, 0.325, 11.181], [1.28, 10.312, 10.896], [8.874, 3.632, 6.45], [10.361, 4.846, 8.625], [1.326, 0.485, 15.029], [3.841, 4.795, 5.928], [1.033, 4.197, 7.711], [7.846, 0.888, 7.039], [8.233, 1.252, 10.029], [4.315, 9.497, 10.201], [4.77, 3.497, 5.529], [6.918, 5.496, 11.956], [9.82, 0.976, 10.06], [2.058, 9.299, 13.237], [8.081, 8.376, 7.024], [1.217, 0.791, 8.361], [8.397, 4.828, 11.938], [1.856, 8.238, 7.542], [1.701, 8.942, 11.692], [0.461, 10.5, 9.517], [8.982, 2.022, 6.743], [10.392, 9.069, 8.994], [5.671, 4.457, 11.972], [5.427, 8.373, 10.012], [4.919, 3.92, 17.441], [2.26, 1.358, 7.258], [3.602, 4.779, 7.527], [3.718, 9.927, 8.751], [2.615, 0.796, 16.022], [2.317, 4.683, 5.336], [8.09, 2.828, 10.311], [0.794, 9.647, 14.279], [7.567, 8.204, 8.583], [1.594, 2.268, 6.11], [10.159, 4.002, 5.498], [4.715, 6.122, 5.606], [6.066, 3.047, 6.412], [3.447, 5.933, 11.706], [3.204, 5.222, 19.223], [0.318, 7.854, 8.017], [0.245, 6.421, 8.791], [0.689, 7.737, 11.58], [8.157, 9.908, 6.483], [6.372, 0.957, 13.35], [4.162, 3.597, 8.47], [9.879, 3.602, 18.793], [6.33, 3.655, 16.638], [7.372, 3.883, 5.888], [3.384, 2.216, 8.07], [7.768, 0.681, 8.624], [3.17, 9.232, 7.375], [5.41, 7.195, 6.616], [4.004, 3.941, 10.005], [6.912, 6.367, 10.534], [6.361, 10.468, 12.119], [5.585, 6.609, 8.131], [2.811, 0.039, 6.482], [6.567, 8.959, 12.564], [9.612, 7.793, 6.896], [8.996, 4.578, 7.772], [4.389, 8.449, 6.684], [5.712, 3.369, 7.984], [3.183, 8.679, 11.036], [3.538, 0.223, 23.074], [6.24, 4.727, 15.41], [5.01, 0.224, 21.689], [2.593, 0.412, 19.376], [2.245, 8.98, 23.446], [7.53, 7.222, 21.494], [7.52, 4.051, 17.68], [6.404, 8.923, 19.843], [-0.288, 4.45, 16.603], [7.533, 3.723, 21.495], [9.689, 10.033, 17.112], [3.538, 3.723, 23.076], [6.122, 5.476, 21.98], [1.526, 9.079, 19.704], [6.946, 6.673, 15.538], [5.005, 7.224, 21.686], [9.939, 1.973, 23.497], [9.938, 8.974, 23.499], [6.439, 0.248, 18.983], [3.641, 10.051, 15.999], [8.024, 3.303, 19.399], [6.12, 2.237, 19.788], [0.825, 5.559, 19.949], [2.284, 0.224, 21.488], [4.686, 8.972, 23.502], [9.995, 10.101, 13.428], [8.79, 3.723, 23.077], [3.491, 7.633, 17.965], [0.871, 5.478, 21.974], [0.843, 1.721, 19.751], [6.33, 7.155, 17.466], [3.157, 2.188, 15.479], [0.875, 1.975, 21.973], [-0.246, 7.227, 21.684], [8.166, 8.264, 15.297], [6.125, 1.973, 21.982], [4.408, 10.399, 18.787], [9.823, 2.445, 16.294], [4.797, 8.755, 16.988], [7.187, 7.163, 19.254], [5.01, 3.724, 21.689], [8.892, 7.622, 18.619], [0.874, 8.976, 21.972], [-0.241, 0.225, 21.683], [9.936, 5.475, 23.499], [4.683, 5.475, 23.502], [0.814, 4.792, 15.093], [1.489, 3.743, 19.346], [8.788, 7.224, 23.076], [7.536, 0.217, 21.496], [6.347, 5.258, 19.849], [6.88, 6.411, 13.289], [1.824, 0.803, 17.504], [-0.323, 1.272, 17.84], [2.282, 3.726, 21.492], [8.793, 0.221, 23.075], [7.496, 5.476, 23.45], [7.499, 1.976, 23.451], [9.738, 7.933, 16.747], [2.242, 5.48, 23.445], [0.842, 6.831, 17.519], [3.286, 2.43, 19.437], [6.123, 8.974, 21.979], [2.278, 7.233, 21.49], [-0.243, 3.726, 21.684], [2.246, 1.977, 23.445], [3.535, 7.226, 23.074], [4.686, 1.973, 23.502], [1.952, 7.148, 19.16], [5.047, 7.581, 15.344], [7.496, 8.973, 23.452], [4.638, 3.894, 19.372], [4.559, 7.737, 13.012], [1.532, 3.962, 17.447], [8.87, 6.01, 16.253], [6.48, 9.963, 17.229], [6.47, 2.182, 16.093], [8.874, 8.0, 12.859], [0.514, 8.358, 15.172], [9.983, 2.714, 12.257], [8.317, 1.38, 18.801], [1.324, 2.855, 13.86], [5.088, 2.706, 14.079], [3.013, 5.502, 16.418], [9.988, 0.866, 12.087], [7.872, 0.352, 15.316], [1.689, 6.239, 11.148]]}, "run_times": ["melt and quench of 2 cells with the learned potential PET-MAD, 64 runs (159 atoms): 2,457 to 6,247 s each on 4 vCPUs (AMD EPYC, Intel Xeon).", "r²SCAN relaxation, 128 runs (159 atoms): 148 to 805 s each on 16 vCPUs (AMD EPYC, Intel Xeon).", "HSE06 single point, 4 runs (159 atoms): 485 to 818 s each on 16 vCPUs (AMD EPYC, Intel Xeon)."]}